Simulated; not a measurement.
{"formula": "YCo2Si", "space_group": "Cmcm", "property": "relaxed structure and formation energy", "method": {"name": "r²SCAN", "program": "dft", "known_error": "On magnetic metals in our tests, it missed measured formation enthalpies by 0.08 eV per atom and volumes by 2% on average. Its competing phases and elements may have used any of our builds. Put on one zero, their energies agreed within 0.13 meV per atom in nine of ten, but about one magnetic run in fifty ended in another state."}, "notes": ["A learned potential took the relaxation's first steps, and DFT finished it. No distortion of lower symmetry was looked for, except any that an order of spins or orbitals brings, so the crystal may be unstable against one.", "The hull is built from a list of measured and predicted phases of these elements, in the same method. Most of those were relaxed by a learned potential and then loosely by DFT, which in a few left the potential's cell as it was.", "In our tests the cohesive energies of 22 transition metals missed by 0.4 eV per atom on average, and a compound carries its elements' errors in proportion.", "The states at the Fermi level are averaged over about 0.1 eV.", "A label such as Co1 counts that element's sites, in the structure's order.", "The formation energy is relative to hcp Y (ferromagnetic in r²SCAN, unlike the real metal; the moments lower that metal by about 40 meV per Y atom), ferromagnetic fcc Co (lower in r²SCAN than its usual form) and diamond Si.", "r²SCAN puts the magnetic metals Cr, Fe and Co too low in energy beside many of their compounds, so one that has been made can seem unstable, most of all where that element is among its competing phases. In our tests, the formation energies of CoSb, Co₂P, Zr₂Co, HfCo₂, FeGe, FeSi and Cr₃Si lay about 0.1 to 0.2 eV per atom above measured ones, but those of Pt's alloys with Cr or Fe (CrPt₃, FePt, FePt₃ and Fe₃Pt) lay about as far below.", "r²SCAN can give a metal moments that are too large, or that the real one lacks, and can choose the wrong order."], "caution": "Some of these results are doubtful; see the notes after them.", "structure": {"cell": {"a": 3.9, "b": 16.556, "c": 3.823}, "sites": [["Y", "4c", 0, 0.1019, 0.25], ["Co", "4c", 0, 0.4657, 0.25], ["Co", "4c", 0, 0.7505, 0.25], ["Si", "4c", 0, 0.3222, 0.25]], "relaxed_in": "r²SCAN", "before_relaxation": {"source": "a calculated one from the Alexandria database", "space_group": "Cmcm", "cell": {"a": 3.916, "b": 16.455, "c": 3.848}, "sites": [["Y", "4c", 0, 0.1006, 0.25], ["Co", "4c", 0, 0.4649, 0.25], ["Co", "4c", 0, 0.7506, 0.25], ["Si", "4c", 0, 0.3234, 0.25]]}}, "values": {"formation_energy_eV_per_atom": -0.515, "energy_above_hull_meV_per_atom": 21, "cohesive_energy_eV_per_atom": 5.08, "band_gap_eV": 0.0, "states_at_fermi_level_per_eV_per_atom": 0.46, "unenhanced_sommerfeld_coefficient_mJ_per_K2_per_mol_of_atoms": 1.1, "density_g_per_cm3": 6.32, "volume_Å3_per_atom": 15.43, "magnetic_order": "antiferromagnetic", "kind_of_order_is_decided_in_this_method": true, "net_moment_μB_per_formula_unit": 0.0, "dimensions_of_bonding": 3, "is_polar": false, "nearest_neighbours_Å": {"Co–Co": 2.22, "Co–Si": 2.26, "Y–Co": 2.95}, "neighbours": {"Y": "10 Co at 2.95 to 3.14 Å and 4 Si at 3.01 Å", "Co1": "2 Co at 2.22 Å, 1 Si at 2.38 Å and 6 Y (4 at 2.95 and 2 at 2.98 Å)", "Co2": "4 Si (2 at 2.26 and 2 at 2.28 Å), 4 Co at 2.73 Å and 4 Y (2 at 3.10 and 2 at 3.14 Å)", "Si": "5 Co (2 at 2.26, 2 at 2.28 and 1 at 2.38 Å) and 4 Y at 3.01 Å"}, "shortest_distances_of_other_pairs_Å": {"Si–Si": 3.63, "Y–Y": 3.82}, "lowest_mixture_of_other_formulas": [{"formula": "YCo2Si2", "space_group": "I4/mmm", "share_of_atoms": 0.469, "formation_energy_eV_per_atom": -0.76, "structure_is_from": "the Materials Project"}, {"formula": "Y3Co8", "space_group": "Im-3m", "share_of_atoms": 0.344, "formation_energy_eV_per_atom": -0.14, "structure_is_by_analogy": true}, {"formula": "YCoSi", "space_group": "P4/nmm", "share_of_atoms": 0.188, "formation_energy_eV_per_atom": -0.702, "structure_is_by_analogy": true}], "energy_above_that_mixture_meV_per_atom": 21}, "notes_on_the_results": {"notes": ["Learned potentials relaxed some other structures of this formula and put them higher, and DFT didn't calculate them, so one may still be lower. The nearest is in space group P6_3/mmc, and is estimated to lie about 55 meV per atom higher.", "The relaxed crystal is itself among the listed phases, one from Alexandria."]}, "run_times": {"relaxation_and_ground_state": ["The learned potential PET-OMat, first guess at the structure, which DFT may not use (8 atoms): 11 s on 4 vCPUs (AMD EPYC).", "r²SCAN single point, 8 runs: from 7 s (8 atoms, 270 k-points, light settings) to 49 s (16 atoms, 168 k-points, spin-polarised, light settings) on 4 vCPUs, summing to 2.3 min.", "r²SCAN single point, 4 runs (spin-polarised): from 18 s (8 atoms, 720 k-points) to 27 s (16 atoms, 360 k-points) on 16 vCPUs, summing to 84 s.", "r²SCAN relaxation (8 atoms, 320 k-points, spin-polarised, 5 steps): 12 s on 16 vCPUs (AMD EPYC).", "r²SCAN relaxation (16 atoms, 160 k-points, spin-polarised, 5 steps): 44 s on 4 vCPUs (Intel Xeon 6975P-C).", "r²SCAN single point (8 atoms, 270 k-points, spin-polarised, light settings): 3.1 min on 4 vCPUs (AMD EPYC 9R45).", "r²SCAN single point, 3 runs (16 atoms, spin-polarised, light settings): from 22 s (192 k-points) to 3.7 min (160 k-points) on 16 vCPUs, summing to 4.7 min.", "r²SCAN single point with band energies (16 atoms, 360 k-points, bands at 265 k-points, spin-polarised): 4 s on one H100 GPU.", "Together these used 2.1 vCPU-hours and 4 s of an H100."]}}